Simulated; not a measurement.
{"formula": "MnRu5Al4", "space_group": "P4/mmm", "property": "magnetic moments under pressure", "method": {"name": "r²SCAN, from cells of slightly less and more volume with the shape and atoms relaxed, at 0 K", "program": "dft", "known_error": "In our tests of r²SCAN on three strongly magnetic metals, the net moment's fall with pressure was within 12% of the measured one in two of them, but three times too small in YFe₂, and in 29 crystals whose d ln m/d ln V was 1 or more, another meta-GGA found no magnetic order in half, and typically differed by a factor of two in the rest."}, "notes": ["The remaining notes are on the crystal's structure and ground state.", "r²SCAN can give a metal moments that are too large, or that the real one lacks, and can choose the wrong order."], "structure": {"cell": {"a": 2.981, "c": 14.928}, "sites": [["Mn", "1a", 0, 0, 0], ["Ru", "1d", 0.5, 0.5, 0.5], ["Ru", "2h", 0.5, 0.5, 0.0987], ["Ru", "2h", 0.5, 0.5, 0.2994], ["Al", "2g", 0, 0, 0.2023], ["Al", "2g", 0, 0, 0.4005]], "relaxed_in": "r²SCAN", "starting_structure": "a calculated one from the Alexandria database"}, "values": {"log_moment_slope_with_log_volume": 1.82, "hydrostatic_bulk_modulus_GPa": 217}, "ground_state": {"method": "r²SCAN", "program": "dft", "energy_above_hull_meV_per_atom": 25, "magnetic_order": "antiferromagnetic"}, "notes_on_the_results": {"notes": ["With 2% less and more volume (steps of 0.02 in ln V), and the shape and atoms relaxed, in the same magnetic order, the pressure changes by +4.55 and −4.15 GPa, which is a bulk modulus of 217 GPa. Each 1% of volume changes a by 0.33% and c by 0.34%.", "The integral of the spin density's size, which is 0.44 μB per atom, changes by −3.58% when squeezed and by +3.69% when stretched, so d ln m/d ln V is 1.82."]}, "run_times": {"this_property": ["r²SCAN relaxation in a fixed cell, 5 runs (20 atoms, 324 k-points, spin-polarised): from 31 s (1 step) to 61 s (3 steps) on 16 vCPUs (AMD EPYC), summing to 3.6 min."]}}